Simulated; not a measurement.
{"formula": "Ti5Si3", "space_group": "P6_3/mcm", "property": "relaxed structure and ground state", "method": {"name": "r²SCAN+D4", "program": "dft", "in_general": "The crystal is relaxed with density functional theory in a plane-wave PAW code, using r²SCAN+D4, with spin. That is r²SCAN, a meta-GGA functional, with the D4 correction for dispersion forces. DFT starts from a learned potential's guess (PET-MAD or PET-OMat) where that lies near the starting structure, and from the starting structure too where the guess goes far. A few collinear magnetic orders are tried wherever a moment survives, and the relaxation keeps the starting symmetry unless such an order lowers it. All this is at 0 K, for perfectly ordered crystals, without zero-point energy, spin–orbit coupling or a Hubbard U. D4 adds an attraction between pairs of atoms, whose strength goes by their elements, their numbers of neighbours and their estimated charges, and a term for triples. For many elements the pairs' strength can change abruptly with the number of neighbours, which put steps of up to 40 meV per atom in the energies of their measured crystals as we scaled the cells. Such steps turned up with Be, Na, Mg, K, Ca, Cr, Mn, Fe, Co, Ni, Rb, Sr, Tc, Ru, Pd, In, Sn, Cs, Ba, Eu, Re, Os, Tl and Pb, though seldom with some of them. Smaller ones, of up to about 7 meV per atom, also turned up with some of the other elements, most often Mo and W."}, "values": {"volume_Å3_per_atom": 15.22, "density_g_per_cm3": 4.41, "formation_energy_eV_per_atom": -0.821, "band_gap_eV": 0.0, "magnetic_order": "none"}, "structure": {"cell": {"a": 7.43, "c": 5.095}, "sites": [["Ti", "4d", "1/3", "2/3", 0], ["Ti", "6g", 0.2501, 0, 0.25], ["Si", "6g", 0.6078, 0, 0.25]], "relaxed_in": "r²SCAN+D4", "starting_structure": "a measured one from the Crystallography Open Database", "before_relaxation": {"space_group": "P6_3/mcm", "cell": {"a": 7.465, "c": 5.162}, "sites": [["Ti", "4d", "1/3", "2/3", 0], ["Ti", "6g", 0.23, 0, 0.25], ["Si", "6g", 0.6, 0, 0.25]]}}, "measured": ["Measured at an unlisted temperature: a = 7.465 Å and c = 5.162 Å (Journal of Metals 3, 772, 1951; COD 1541130). The relaxed volume is 2.2% smaller. In the measured cell, the relaxed fractional coordinates put every atom within 0.15 Å of its measured place."], "notes_on_the_results": {"notes": ["Relaxed Ti₅Si₃: space group P6_3/mcm, 16 atoms in the primitive cell, 15.22 Å³ per atom, 4.41 g/cm³", "Neighbours: Ti1 has 8 Ti (2 at 2.55 and 6 at 3.11 Å) and 6 Si at 2.62 Å. Ti2 has 5 Si (2 at 2.56, 1 at 2.66 and 2 at 2.76 Å) and 10 Ti (4 at 3.11, 4 at 3.15 and 2 at 3.22 Å). Si has 9 Ti at 2.56 to 2.76 Å. The shortest Si–Si distance is 3.01 Å.", "Formation energy: −0.821 eV per atom, from ω-Ti (space group P6/mmm; r²SCAN+D4 puts this form 18 meV per atom lower than hcp Ti) and Si (space group Fd-3m).", "Magnetism: no moments. No lower state came from starting with parallel or opposed spins.", "Band gap (r²SCAN+D4): none, so it is a metal. The density of states at the Fermi level, averaged over about 0.1 eV, is 0.49 per eV per atom."]}, "run_times": {"this_calculation": ["r²SCAN+D4 single point, 10 runs (16 atoms): from 10 s (175 k-points, light settings) to 92 s (175 k-points, spin-polarised, light settings) on 4 vCPUs (Intel Xeon), summing to 4.8 min.", "r²SCAN+D4 single point, 3 runs (spin-polarised, light settings): from 5 s (16 atoms, 175 k-points) to 25 s (32 atoms, 100 k-points) on 16 vCPUs (AMD EPYC), summing to 53 s.", "r²SCAN+D4 relaxation (16 atoms, 200 k-points, 5 steps): 7 s on 16 vCPUs (AMD EPYC).", "r²SCAN+D4 single point with band energies (16 atoms, 216 k-points, bands at 104 k-points): 7 s on 16 vCPUs (AMD EPYC).", "Together these used 37 vCPU-minutes."]}}